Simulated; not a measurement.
{"formula": "Sb2TeSe2", "space_group": "R3m", "property": "Raman spectrum", "method": {"name": "harmonic modes at Γ, from force constants by displacements in r²SCAN+rVV10, and Born charges and Raman tensors by perturbation theory in r²SCAN, with Placzek's formula for a powder's areas at 532 nm and 300 K, off resonance", "program": "The DFT code, with our own scripts for the modes, their symmetries and their areas", "known_error": "In our tests on 40 insulators, half of 110 measured Raman lines were met within 1.4%, and nine in ten within 7%."}, "notes": ["Strongest means of largest area. Widths aren't calculated, and a narrow line may stand taller.", "Polar modes are given at their transverse frequencies, with only the Raman area that is scattered near those. Their longitudinal and oblique waves scatter at other frequencies, and are left out of the lines, the total and the shares.", "Stability away from Γ wasn't calculated.", "The values leave out spin–orbit coupling.", "The remaining notes are on the crystal's structure and ground state.", "The ground state's two gaps alone don't show whether spin–orbit coupling has inverted the bands.", "Without spin–orbit coupling, a narrow gap in r²SCAN+rVV10 of a compound of Sb, Te, Hg or Tl can be too wide as well as too narrow.", "With spin–orbit coupling a gap in r²SCAN+rVV10 is usually too narrow, unless the bands are inverted, so it needn't be nearer the real one than the gap without."], "caution": "Some of these results are doubtful; see the notes after them.", "structure": {"cell": {"a": 4.116, "c": 29.681}, "sites": [["Sb", "3a", 0, 0, 0], ["Sb", "3a", 0, 0, 0.2097], ["Te", "3a", 0, 0, 0.3928], ["Se", "3a", 0, 0, 0.6041], ["Se", "3a", 0, 0, 0.8258]], "relaxed_in": "r²SCAN+rVV10", "starting_structure": "a calculated one from the Materials Project"}, "values": {"lines_allowed_by_symmetry": 8, "strongest_line_cm-1": null, "strongest_line_percent_of_area": null, "strongest_line_efficiency_1e-9_per_cm_per_sr": null, "total_efficiency_1e-9_per_cm_per_sr": null, "lines": [{"frequency_cm-1": 45, "symmetry": "E", "area_percent_of_strongest": null, "kinetic_energy_and_motion": "Sb 72%, Te 22%"}, {"frequency_cm-1": 68, "symmetry": "E", "area_percent_of_strongest": null, "kinetic_energy_and_motion": "Se 54%, Sb 45%; stretches Sb–Se"}, {"frequency_cm-1": 77, "symmetry": "A1", "area_percent_of_strongest": null, "kinetic_energy_and_motion": "Sb 43%, Te 31%, Se 26%"}, {"frequency_cm-1": 122, "symmetry": "E", "area_percent_of_strongest": null, "kinetic_energy_and_motion": "Te 53%, Sb 31%, Se 16%; stretches Sb–Te"}, {"frequency_cm-1": 133, "symmetry": "E", "area_percent_of_strongest": null, "kinetic_energy_and_motion": "Se 94%; stretches Sb–Se"}, {"frequency_cm-1": 144, "symmetry": "A1", "area_percent_of_strongest": null, "kinetic_energy_and_motion": "Se 90%; stretches Sb–Se"}, {"frequency_cm-1": 177, "symmetry": "A1", "area_percent_of_strongest": null, "kinetic_energy_and_motion": "Sb 52%, Se 30%, Te 18%; stretches Sb–Se"}, {"frequency_cm-1": 195, "symmetry": "A1", "area_percent_of_strongest": null, "kinetic_energy_and_motion": "Sb 56%, Se 24%, Te 20%"}], "optical_modes_by_where_symmetry_allows_them": {"Raman and infrared": "4A1 + 4E"}, "mean_electronic_permittivity": 25.88}, "ground_state": {"method": "r²SCAN+rVV10", "program": "dft", "energy_above_hull_meV_per_atom": 9, "magnetic_order": "none"}, "notes_on_the_results": {"notes": ["In r²SCAN+rVV10 the least direct gap is only 0.55 eV, which is too small for us to rely on a response of third order.", "The program's own bound on the numerical error of the Raman tensors, in r²SCAN, stayed over a quarter of their largest entry on the meshes that were tried. That happens where the bands are light and the gap is narrow, and here the gap on the k-mesh is about 0.6 eV. So the lines' areas are unsettled, and nothing that rests on them counts as a value.", "Its lines under 50 cm⁻¹ aren't counted among the strongest, in the shares or in the efficiencies. They lie close to the laser's own line, and their areas go nearly as the inverse square of an unsure frequency. As calculated, and in percent of the strongest line above 50 cm⁻¹, the area is 33 at 45 cm⁻¹.", "By the unsettled areas, the line of largest area above 50 cm⁻¹, at 122 cm⁻¹ and of symmetry E, has an efficiency of 430351 × 10⁻⁹ per cm and steradian, and 41% of the area of all the transverse lines above 50 cm⁻¹. Together, they have 1048447 in the same unit.", "The Raman tensors hadn't settled with the k-points and the real-space grids. The DFT code bounds their error by 156% of the largest entry, and a strength goes as their square.", "With a least direct gap of only 0.55 eV in r²SCAN+rVV10, the Raman strengths are rough, and in our test a gap of 1.2 eV gave ZnO the wrong strongest line. They grow fast as a gap narrows, so any error in the gap shows in them, and a laser of 2.33 eV that is near the real gap, or above it, gives other strengths, by resonance.", "The remaining notes are on the crystal's structure and ground state.", "Learned potentials relaxed some other structures of this formula and put them higher, and DFT didn't calculate them, so one may still be lower."]}, "run_times": {"this_property": ["r²SCAN+rVV10 finite-difference Γ-point phonons with their ground state (5 atoms, 338 k-points): 3.0 min on 16 vCPUs (Intel Xeon).", "r²SCAN DFPT permittivity and Born charges with their ground state (5 atoms, 338 k-points, 2,704-point k-mesh for the field's response in a reduced basis): 11 min on 16 vCPUs (AMD EPYC).", "r²SCAN DFPT Raman tensors and χ⁽²⁾ with their ground state, 2 runs (5 atoms, 16×16×16 k-mesh for the field's response in a reduced basis): 60 min (6×6×6 k-mesh) and 1.7 h (8×8×8 k-mesh) on 32 vCPUs.", "Together these used 90 vCPU-hours."]}}